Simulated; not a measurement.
{"film": "amorphous In–Zn oxide (In:Zn = 5:1)", "defect": "one added H", "series": "Added H atoms in amorphous In–Zn oxide (In:Zn = 5:1), from site to site", "method": "Plane-wave PAW DFT in our DFT code, at the one k-point (¼, ¼, ¼) and at the film's own fixed lattice. r²SCAN found the structures, with the middle of a smooth cutoff at 330 eV in the searches and then at 540 eV. HSE06, DD-PBE0 and HISS are single points at those structures, at 510 eV. DD-PBE0 has 1/ε∞ = 0.244 of exact exchange, by the film's calculated ε∞, and HISS is a double range-separated hybrid. An even number of electrons was relaxed without spin, and then tested for a lower magnetic state in r²SCAN, but in the hybrids only at saddles with a narrow gap. \"HSE06, relaxed\" is no single point, but has each structure converged again in HSE06. At each charge DFT relaxed starting structures about the site, and for a full shell that stayed there a learned potential proposed more. The lowest form at the site was taken, which needn't be the lowest in the cell. Where hops were searched, it then settled, step by step, into any lower minimum that it reaches with its electrons kept, either over less than 0.2 eV or, if that minimum is no hop away, by a way no higher than its lowest hop. Values are for the settled form unless they say otherwise. H was searched throughout one sphere, of radius 3.5 Å about an O, so its forms lie at different places. At +1 it's a hydroxyl. At −1 it was searched as H⁻ on metal, and separately as a hydroxyl beside two electrons that metals trap within 4.2 Å of the H, and a level takes the lower of those in each method unless it says otherwise. That second search mostly began by drawing two metals together as the O between them made way. It had no learned potential, hops or settling, so how fast its form arises is unknown, and charge 0 wasn't started from it. A hop moves an O or H by over 1.5 Å to another site, or changes what an H is bonded to. It keeps any trapped electrons at every minimum and saddle on its way, and in r²SCAN has a barrier back of at least 0.15 eV. Its barrier is r²SCAN's highest saddle over the start, with no zero-point energy or correction for images. Where it has several, those within 0.1 eV of that one were tested too, and some lower ones, as where its prefactor is large. Its rate adds the waiting time over any of them that lengthens the wait by a quarter or more in some method. An untested one may still be the slowest. A rate is along that one way, and counts no time in any minimum but the start. A hop's end may fall further. A single hop may be undone, so these aren't the activation energies of diffusion. Climbing-image nudged elastic bands (NEBs) ran towards the likeliest neighbouring minima. A saddle was sought at each hump, and any that converged was relaxed down both sides, until saddles, or NEBs with no hump, joined the two ends, or a few rounds had run. The lowest hops found are given, with each sort of end in turn. Rates are from harmonic transition-state theory with quantum modes and no thermal expansion, times Skodje and Truhlar's tunnelling factor for a parabolic barrier. A prefactor is one saddle's rate divided by exp(−barrier/kT), so it includes the zero-point energy, which the barrier leaves out. Every method's rate has r²SCAN's prefactor, in which any other mode within 15 cm⁻¹ of zero counts as 15. The modes are the whole cell's, at the lower cutoff. Structures and charges are r²SCAN's. In, Ga and Zn count as bonded to O within 2.65, 2.35 and 2.5 Å, and to H within 2.45, 2.2 and 2.25. A bond to O is broken or made if it passes that by 0.15 Å on both sides. Coordinates are in Å from the O, the vacant site, the H or the middle of two H.", "film's_making": "The film is modelled by 7 cubic, periodic and stoichiometric cells of 174 atoms, with no surface and no hydrogen of their own. A learned potential cooled each from a melt, at 30 K/ps from 1,900 to 700 K, at no pressure. Most compositions were cooled more slowly, but those like this one then tend to crystallise. 1 more of this film's cells was dropped for beginning to crystallise. r²SCAN relaxed the cells to zero pressure, though a cube keeps a shear stress of about 1 GPa, and aged them: it put a vacancy (neutral, and +2) or a proton at each O, or a hydride beside each metal atom, relaxed, undid that and relaxed again, and kept any form that was over 0.04 eV lower with no O–O or metal–metal bond. A wider search can still find lower ones. A sputtered or ALD film isn't made so, and its structure may differ.", "known_errors": "At 34 sites r²SCAN's search was repeated with twice the effort and another seed. Of their 50 lowest barriers, 37 stayed within 0.05 eV. The rest moved by a median of 24%, and three several-fold, mostly as the defect began in another form. At the full cutoff and with opposite finite differences, 12 hops' r²SCAN prefactors moved by 0.08 of a decade (root mean square; 20%), but the harmonic approximation itself wasn't tested. Converged again in cells eight times as large, in r²SCAN at the lower cutoff, 61 barriers moved by 0.10 eV (root mean square; 12% of their mean), and most where the defect rearranges the film widely. Nine more had saddles whose filled level lay over r²SCAN's conduction edge or within 0.3 eV of it, and at least four of those ionised. Even with their electrons kept at the defect, the nine fell by 25% on average (17% in HSE06 at those structures), and two by over 75%. At the same structures, 31 r²SCAN barriers differed in VASP by 0.05 eV (root mean square; 6%). Against the RPA at the same structures, 36 barriers of defects with H were on average 12% lower in r²SCAN, and 7 to 8% in HSE06 and DD-PBE0, while HISS's scattered by 12%. For 24 of bare vacancies, the root mean square difference was 5% in HSE06 and DD-PBE0, 10% in r²SCAN and 14% in HISS. ", "lab_check": "We found no measurement of single hops in a film, or of H⁻'s, so only H⁺'s long-range diffusion was tested. For H⁺ in crystalline In₂O₃, HSE06's diffusivity at 450 °C was 6 times the measured one, within our bar of 30 times, but its activation energy was 44% (0.21 eV) too high, which misses our bar of 25%. In amorphous InGaZnO₄, HSE06's diffusivity (a geometric mean of eight cells) was off from four measured ones by a factor of 12 (from the logarithms' root mean square), within the bar of 30, being about 12 times too low at 100 °C and 19 times too high at 400. Its activation energy was 54% (0.44 eV) over the slope through those four, which misses the bar of 25%, and the other methods' were 46 to 68% over. The search was widened after the first comparison, in which HSE06 had a factor of 14 and 61%. The four are from one study, by way of a later paper's figure, of films rich in H whose ratio we took to be 1:1:1, and don't lie on one line: deuterium's slope up to 200 °C is 0.89 eV, and H's from 300 °C is 1.29. In crystalline ZnO, where we set no bar as measured slopes disagree, HSE06's diffusivity at 300 °C was about 85 times two measured ones, which traps may lower. Models of films' anneals and transistors' drift that were built on like calculations have missed their tests against measurements.", "cell": {"atoms": "In60 Zn12 O102", "side_Å": 13.24, "film's_density_g/cm³": 6.63}, "site": "cell 5, site 143, an O that was chosen at random, apart from its cell's others", "charges": [{"charge": "+1", "start": {"hydrogen_is": "a hydroxyl", "hydrogen": [{"nearest_O_Å": 0.969, "next_O_Å": 2.55, "between_those_O_Å": 2.92, "nearest_O's_metals": "Zn at 2.17 Å (5 O), In at 2.19 Å (5 O), In at 2.34 Å (6 O)", "Bader_charge_e": 0.56}]}, "search": "17 relaxations at neighbouring places, 28 NEBs and 43 saddles", "hops": [{"hop": "the proton moves to another O", "saddles_on_the_way": 1, "H_moves_Å": [1.32], "film's_change": {"furthest_move": "O by 1.01 Å", "move_over_0.5_Å": "1 O and 1 In", "bonds_broken": "1 In–O"}, "saddle": {"its_unstable_mode_moves_most": "H", "hydrogen": [{"nearest_O_Å": 1.227, "next_O_Å": 1.24, "between_those_O_Å": 2.45, "nearest_O's_metals": "Zn at 2.06 Å (4 O), In at 2.12 Å (5 O), In at 2.29 Å (6 O)", "Bader_charge_e": 0.6}], "atoms_within_3.5_Å_of_the_moving_H_xyz": "H 0.00 0.00 0.00; O 0.37 -0.19 1.16; O -0.13 0.32 -1.19; Zn 1.48 -1.65 0.23; In 0.94 1.86 1.10; Zn -0.72 -1.34 -2.04; O -0.09 -2.52 -0.55; In -2.12 1.24 -1.05; O -0.84 2.57 0.04; In 1.74 1.05 -2.05; O 2.72 -0.46 -0.92; In -0.51 -1.16 3.04; O 1.80 2.76 -0.62; O -2.52 -0.62 -2.15", "imaginary_wavenumber_cm⁻¹": 964}, "end": {"hydrogen_is": "a hydroxyl", "hydrogen": [{"nearest_O_Å": 1.0, "next_O_Å": 1.72, "between_those_O_Å": 2.71, "nearest_O's_metals": "Zn at 2.00 Å (4 O), In at 2.21 Å (6 O), In at 2.25 Å (5 O)", "Bader_charge_e": 0.6}]}, "end_over_the_start_eV": {"r²SCAN": 0.38, "HSE06": 0.31, "DD-PBE0": 0.31, "HISS": 0.26, "HSE06, relaxed": 0.33}, "barrier_eV": {"r²SCAN": 0.54, "HSE06": 0.51, "DD-PBE0": 0.51, "HISS": 0.54, "HSE06, relaxed": 0.53}, "barrier's_range_across_methods": {"eV": 0.03, "percent_of_their_mean": 7}, "zero-point_change_eV": -0.1, "rates": {"100 °C": {"prefactor_THz": 73.0, "log10_of_the_rate_per_second": {"r²SCAN": 6.6, "HSE06": 7.0, "DD-PBE0": 6.9, "HISS": 6.5, "HSE06, relaxed": 6.7}, "range_in_decades": 0.5, "H's_rate_over_D's": 4.1}, "250 °C": {"prefactor_THz": 24.0, "log10_of_the_rate_per_second": {"r²SCAN": 8.2, "HSE06": 8.5, "DD-PBE0": 8.4, "HISS": 8.1, "HSE06, relaxed": 8.3}, "range_in_decades": 0.3, "H's_rate_over_D's": 2.9}, "400 °C": {"prefactor_THz": 14.0, "log10_of_the_rate_per_second": {"r²SCAN": 9.1, "HSE06": 9.3, "DD-PBE0": 9.3, "HISS": 9.1, "HSE06, relaxed": 9.2}, "range_in_decades": 0.3, "H's_rate_over_D's": 2.4}}}, {"hop": "the proton moves to another O", "saddles_on_the_way": 1, "H_moves_Å": [1.81], "film's_change": {"furthest_move": "O by 0.31 Å"}, "saddle": {"its_unstable_mode_moves_most": "H", "hydrogen": [{"nearest_O_Å": 1.252, "next_O_Å": 1.26, "between_those_O_Å": 2.44, "nearest_O's_metals": "Zn at 1.97 Å (4 O), In at 2.17 Å (6 O), In at 2.20 Å (6 O)", "Bader_charge_e": 0.6}], "atoms_within_3.5_Å_of_the_moving_H_xyz": "H 0.00 0.00 0.00; O -1.02 -0.28 0.67; O 1.24 -0.03 -0.23; In 0.73 -1.19 1.65; Zn -2.58 -0.74 -0.44; In 2.05 1.91 -0.50; O 0.57 0.67 2.77; In -1.59 1.10 2.24; O 0.30 2.54 -1.56; Zn 2.38 -1.40 -1.25; O -2.54 0.96 -1.42; O 0.76 -3.03 0.71; In -0.98 1.36 -2.79; O -1.20 2.86 1.08; O 0.96 -2.27 -2.25", "imaginary_wavenumber_cm⁻¹": 1264}, "end": {"hydrogen_is": "a hydroxyl", "hydrogen": [{"nearest_O_Å": 0.975, "next_O_Å": 2.39, "between_those_O_Å": 2.8, "nearest_O's_metals": "Zn at 2.03 Å (4 O), In at 2.21 Å (6 O), In at 2.27 Å (6 O)", "Bader_charge_e": 0.58}]}, "end_over_the_start_eV": {"r²SCAN": 0.07, "HSE06": 0.04, "DD-PBE0": 0.04, "HISS": 0.0, "HSE06, relaxed": 0.05}, "barrier_eV": {"r²SCAN": 0.6, "HSE06": 0.6, "DD-PBE0": 0.61, "HISS": 0.68, "HSE06, relaxed": 0.61}, "barrier's_range_across_methods": {"eV": 0.09, "percent_of_their_mean": 14}, "zero-point_change_eV": -0.12, "rates": {"100 °C": {"prefactor_THz": 590.0, "log10_of_the_rate_per_second": {"r²SCAN": 6.7, "HSE06": 6.6, "DD-PBE0": 6.6, "HISS": 5.5, "HSE06, relaxed": 6.5}, "range_in_decades": 1.2, "H's_rate_over_D's": 7.6}, "250 °C": {"prefactor_THz": 110.0, "log10_of_the_rate_per_second": {"r²SCAN": 8.3, "HSE06": 8.2, "DD-PBE0": 8.2, "HISS": 7.4, "HSE06, relaxed": 8.1}, "range_in_decades": 0.8, "H's_rate_over_D's": 3.7}, "400 °C": {"prefactor_THz": 48.0, "log10_of_the_rate_per_second": {"r²SCAN": 9.2, "HSE06": 9.2, "DD-PBE0": 9.1, "HISS": 8.6, "HSE06, relaxed": 9.1}, "range_in_decades": 0.6, "H's_rate_over_D's": 2.7}}}, {"hop": "the proton moves to another O", "saddles_on_the_way": 1, "H_moves_Å": [1.99], "film's_change": {"furthest_move": "O by 0.46 Å", "bonds_made": "1 In–O"}, "saddle": {"its_unstable_mode_moves_most": "H", "hydrogen": [{"nearest_O_Å": 1.22, "next_O_Å": 1.28, "between_those_O_Å": 2.42, "nearest_O's_metals": "In at 2.15 Å (5 O), In at 2.21 Å (5 O), In at 2.24 Å (6 O)", "Bader_charge_e": 0.59}], "atoms_within_3.5_Å_of_the_moving_H_xyz": "H 0.00 0.00 0.00; O -0.30 1.09 -0.45; O 0.88 -0.83 0.43; In 1.80 1.08 0.21; In -1.54 0.42 -2.08; In 0.07 -1.93 2.17; O -1.93 -1.41 1.79; Zn 1.90 -2.25 -0.60; O -3.07 0.05 -0.67; In -0.51 3.09 0.53; O 0.29 0.02 -3.19; O -1.77 1.99 1.88; O 1.43 2.39 1.80; O 0.00 -0.14 3.44", "imaginary_wavenumber_cm⁻¹": 1235}, "end": {"hydrogen_is": "a hydroxyl", "hydrogen": [{"nearest_O_Å": 0.977, "next_O_Å": 2.29, "between_those_O_Å": 2.77, "nearest_O's_metals": "In at 2.23 Å (5 O), In at 2.24 Å (6 O), In at 2.25 Å (5 O)", "Bader_charge_e": 0.59}]}, "end_over_the_start_eV": {"r²SCAN": 0.24, "HSE06": 0.19, "DD-PBE0": 0.19, "HISS": 0.1, "HSE06, relaxed": 0.2}, "barrier_eV": {"r²SCAN": 0.78, "HSE06": 0.74, "DD-PBE0": 0.74, "HISS": 0.75, "HSE06, relaxed": 0.73}, "barrier's_range_across_methods": {"eV": 0.05, "percent_of_their_mean": 6}, "zero-point_change_eV": -0.1, "rates": {"100 °C": {"prefactor_THz": 350.0, "log10_of_the_rate_per_second": {"r²SCAN": 4.0, "HSE06": 4.6, "DD-PBE0": 4.5, "HISS": 4.4, "HSE06, relaxed": 4.7}, "range_in_decades": 0.7, "H's_rate_over_D's": 7.2}, "250 °C": {"prefactor_THz": 71.0, "log10_of_the_rate_per_second": {"r²SCAN": 6.3, "HSE06": 6.8, "DD-PBE0": 6.7, "HISS": 6.7, "HSE06, relaxed": 6.8}, "range_in_decades": 0.5, "H's_rate_over_D's": 3.6}, "400 °C": {"prefactor_THz": 34.0, "log10_of_the_rate_per_second": {"r²SCAN": 7.7, "HSE06": 8.0, "DD-PBE0": 8.0, "HISS": 7.9, "HSE06, relaxed": 8.1}, "range_in_decades": 0.4, "H's_rate_over_D's": 2.7}}}]}, {"charge": "−1", "start": {"hydrogen_is": "H on metal", "hydrogen": [{"nearest_O_Å": 2.569, "its_metals": "Zn at 1.69 Å (3 O), In at 1.98 Å (5 O)", "Bader_charge_e": -0.44}]}, "search": "22 relaxations at neighbouring places, 12 NEBs and 16 saddles", "ionising": "It can give electrons to the conduction band, as it becomes a hydroxyl. In r²SCAN the lowest such way found has its top 0.65 eV over the start. That is only an upper bound, and has no rate, since the band lies well over its true edge at this k-point.", "hops": [{"hop": "H moves among the metals", "saddles_on_the_way": 1, "H_moves_Å": [1.66], "film's_change": {"furthest_move": "O by 0.96 Å", "move_over_0.5_Å": "1 O", "bonds_broken": "2 In–O", "bonds_made": "1 In–O"}, "saddle": {"its_unstable_mode_moves_most": "H", "hydrogen": [{"nearest_O_Å": 2.259, "its_metals": "Zn at 1.63 Å (3 O), In at 2.33 Å (5 O)", "Bader_charge_e": -0.42}], "atoms_within_3.5_Å_of_the_moving_H_xyz": "H 0.00 0.00 0.00; Zn -1.39 0.28 0.80; O 1.67 -1.23 -0.90; In 0.21 -2.29 0.32; Zn 0.94 -0.03 -2.32; O -0.98 0.49 -2.38; O -2.13 -1.53 0.20; In -0.52 2.35 -1.30; O -0.88 0.44 2.61; O 2.29 0.95 1.30; O -2.14 1.95 0.08; O 1.20 -1.92 2.11; In 1.19 0.04 2.87; Zn 3.10 -0.32 0.09; In -2.24 -1.32 -2.05; O 1.29 1.92 -2.46", "imaginary_wavenumber_cm⁻¹": 283}, "end": {"hydrogen_is": "H on metal", "hydrogen": [{"nearest_O_Å": 2.343, "its_metals": "Zn at 1.75 Å (3 O), In at 1.82 Å (4 O)", "Bader_charge_e": -0.41}]}, "end_over_the_start_eV": {"r²SCAN": 0.03, "HSE06": 0.06, "DD-PBE0": 0.06, "HISS": 0.06, "HSE06, relaxed": 0.08}, "barrier_eV": {"r²SCAN": 0.37, "HSE06": 0.47, "DD-PBE0": 0.46, "HISS": 0.54, "HSE06, relaxed": 0.48}, "barrier's_range_across_methods": {"eV": 0.17, "percent_of_their_mean": 36}, "zero-point_change_eV": -0.07, "rates": {"100 °C": {"prefactor_THz": 210.0, "log10_of_the_rate_per_second": {"HSE06": 8.0, "DD-PBE0": 8.1, "HISS": 7.0, "HSE06, relaxed": 7.9}, "range_in_decades": 1.1, "H's_rate_over_D's": 1.3}, "250 °C": {"prefactor_THz": 170.0, "log10_of_the_rate_per_second": {"HSE06": 9.7, "DD-PBE0": 9.8, "HISS": 9.0, "HSE06, relaxed": 9.6}, "range_in_decades": 0.8, "H's_rate_over_D's": 1.2}, "400 °C": {"prefactor_THz": 160.0, "log10_of_the_rate_per_second": {"HSE06": 10.7, "DD-PBE0": 10.7, "HISS": 10.1, "HSE06, relaxed": 10.6}, "range_in_decades": 0.6, "H's_rate_over_D's": 1.2}}, "notes": ["At the saddle, in r²SCAN, the highest filled level lies over the conduction edge or within 0.3 eV of it, so in a larger cell the band may take its electrons."]}, {"hop": "H moves among the metals", "saddles_on_the_way": 1, "H_moves_Å": [2.94], "film's_change": {"furthest_move": "O by 1.72 Å", "move_over_0.5_Å": "3 O and 2 In", "bonds_broken": "4 In–O", "bonds_made": "4 In–O"}, "saddle": {"its_unstable_mode_moves_most": "H", "hydrogen": [{"nearest_O_Å": 2.444, "its_metals": "In at 2.03 Å (5 O), In at 2.10 Å (4 O)", "Bader_charge_e": -0.44}], "atoms_within_3.5_Å_of_the_moving_H_xyz": "H 0.00 0.00 0.00; In -1.32 0.55 -1.44; In 1.71 0.94 0.78; O -0.36 2.29 -0.79; O 1.79 -1.02 1.39; O 0.40 0.04 -2.74; Zn -2.41 -1.58 0.69; O -2.97 0.08 -0.05; Zn 0.08 -1.87 -2.48; O -1.56 -1.37 2.33; Zn 2.29 -2.23 -0.05; O 0.71 -3.00 -0.97; O 2.37 2.01 -0.91; O -1.83 -1.40 -2.43; In 0.45 -1.87 2.79; O -1.53 2.00 2.28", "imaginary_wavenumber_cm⁻¹": 145}, "end": {"hydrogen_is": "H on metal", "hydrogen": [{"nearest_O_Å": 2.423, "its_metals": "In at 1.81 Å (4 O), In at 1.93 Å (5 O)", "Bader_charge_e": -0.43}]}, "end_over_the_start_eV": {"r²SCAN": 0.36, "HSE06": 0.44, "DD-PBE0": 0.44, "HISS": 0.48, "HSE06, relaxed": 0.44}, "barrier_eV": {"r²SCAN": 0.9, "HSE06": 0.93, "DD-PBE0": 0.93, "HISS": 0.98, "HSE06, relaxed": 0.92}, "barrier's_range_across_methods": {"eV": 0.07, "percent_of_their_mean": 8}, "zero-point_change_eV": -0.06, "rates": {"100 °C": {"prefactor_THz": 130.0, "log10_of_the_rate_per_second": {"HSE06": 1.6, "DD-PBE0": 1.6, "HISS": 0.9, "HSE06, relaxed": 1.6}, "range_in_decades": 0.7, "H's_rate_over_D's": 1.6}, "250 °C": {"prefactor_THz": 98.0, "log10_of_the_rate_per_second": {"HSE06": 5.1, "DD-PBE0": 5.1, "HISS": 4.6, "HSE06, relaxed": 5.1}, "range_in_decades": 0.5, "H's_rate_over_D's": 1.3}, "400 °C": {"prefactor_THz": 85.0, "log10_of_the_rate_per_second": {"HSE06": 7.0, "DD-PBE0": 7.0, "HISS": 6.6, "HSE06, relaxed": 7.0}, "range_in_decades": 0.4, "H's_rate_over_D's": 1.2}}, "notes": ["At the saddle, in r²SCAN, the highest filled level lies over the conduction edge or within 0.3 eV of it, so in a larger cell the band may take its electrons."]}]}], "note_on_the_runs": "A run of rough relaxations has up to four, with the time of all and the steps of the longest.", "run_times": ["rough r²SCAN relaxations of a search, in our DFT code, 11 runs (175 atoms): 101 to 611 s each on 8 vCPUs (AMD EPYC).", "rough r²SCAN bands, with their saddles and descents, in our DFT code, 40 runs (175 atoms): 392 to 2,961 s each on 8 vCPUs (AMD EPYC, Intel Xeon).", "r²SCAN saddle search and single point, in our DFT code, 6 runs (175 atoms): 194 to 675 s each on 8 vCPUs (AMD EPYC).", "single points in HSE06, DD-PBE0, HISS, with the search for lower states, in our DFT code, 10 runs (175 atoms): 37 to 97 s each on one H200.", "HSE06 saddle search and single point, in our DFT code, 5 runs (175 atoms): 29 to 39 s each on one H200.", "r²SCAN relaxation and single point, in our DFT code, 5 runs (175 atoms): 219 to 376 s each on 8 vCPUs (AMD EPYC).", "HSE06 relaxation and single point, in our DFT code, 5 runs (175 atoms): 20 to 29 s each on one H200.", "the whole cell's rough r²SCAN force constants, by finite differences, in our DFT code, 7 runs (175 atoms): 166 to 215 s each on one H200."]}